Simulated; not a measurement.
{"material": "8 layers of WSe₂, stacked as AbA BcB CaC AbA BcB CaC AbA BcB", "series": ["8 layers of WSe₂: the stacking changes", "WSe₂ in rhombohedral (ABC) stacking: the number of layers changes"], "method": "Plane-wave PAW DFT in VASP, with static nuclei and a dipole correction, for a free-standing stack. It's relaxed in r²SCAN+rVV10 at 380 eV and 12×12 k-points, and again in each of rev-vdW-DF2, optB86b-vdW and LDA, on that method's own lattice. The lattice is the lone layer's. HSE06-D3(BJ) gives single points on the r²SCAN+rVV10 structures, at 350 eV and 6×6 k-points. Levels are generalised Kohn–Sham ones, on the mesh and the lines of symmetry, or for HSE06 on its mesh and at the main method's edges and valleys. Spin–orbit coupling is left out unless it's named, and starts with spin were tried in r²SCAN+rVV10. Each layer's type of structure is assumed, and it may never have been made in that form. The stacking is chosen, and keeps its threefold symmetry. It needn't be the lowest. The FFT grids are set by hand, so that compared runs share them, and VASP warns wherever one is under its accurate size.", "definitions": "A stacking's letters are its planes' sites from the bottom, with capitals for the anions and a space between layers. Two layers are parallel if the sites run the same way from the first plane of each to its second. The binding energy is against the layers alone on the same lattice, per area of one interface, and a spacing is between the facing planes of atoms. The potential's step is the electrostatic potential in the vacuum above less that below, and so is positive where the dipole points up. An electron's vacuum level is that much higher below than above. The polarisation is the dipole per area, which is ε₀ times the step. The moved electrons are those that cross the middle of a gap as the layers are put together.", "known_errors": ["Against measurements, r²SCAN+rVV10's mean absolute error, as a share of their mean, is 16% for the steps of BN's and four dichalcogenides' parallel stacks of 2 to 6 layers (chiefly Wang et al., arXiv:2108.07659, and Cao et al., arXiv:2407.20303; 14 values, mostly too low; 18% in changes between like cases, with 13 of 16 the right way; mark met); 0.3% for hexagonal layers' lattice constants, against their bulk crystals' (11 values, mostly too high; 2.2% in changes between like cases, with 53 of 53 the right way; mark met); 1.6% for the distances between layers' middles, against their bulk crystals' (13 values, mostly too high; 3.4% in changes between like cases, with 67 of 67 the right way; mark met). The marks are our own, and were set beforehand.", "r²SCAN+rVV10's steps are 10% off measured ones in bilayers and 20% in thicker stacks, for BN and dichalcogenides. It puts MoS₂'s above those of WS₂, MoSe₂ and WSe₂, where the one study of all four puts it lowest.", "The LDA has no long-range dispersion. Its binding energies in an early sample of bilayers differ from r²SCAN+rVV10's by 34% (144 cases, mostly below, and 50% at worst).", "Band edges and gaps weren't checked against measurements. These methods' gaps, HSE06's included, are usually under a free layer's quasiparticle gap."], "layers": [{"layer": "WSe₂", "structure": "trigonal prismatic (H)", "r²SCAN+rVV10": {"own_lattice_constant_A": 3.303, "strain_percent": 0.0, "size_of_its_own_step_V": 0.0}}], "each_layer_against_the_one_below": ["parallel", "parallel", "parallel", "parallel", "parallel", "parallel", "parallel"], "lattice_constant_A": {"r²SCAN+rVV10": 3.303, "rev-vdW-DF2": 3.299, "optB86b-vdW": 3.297, "LDA": 3.252}, "binding_energy_meV_per_A2": {"r²SCAN+rVV10": 21.99, "LDA": 12.44}, "spacings_from_the_bottom_A": {"r²SCAN+rVV10": [3.28, 3.271, 3.268, 3.268, 3.268, 3.271, 3.281], "rev-vdW-DF2": [3.181, 3.183, 3.184, 3.186, 3.184, 3.183, 3.182], "optB86b-vdW": [3.198, 3.198, 3.198, 3.199, 3.198, 3.197, 3.198], "LDA": [3.081, 3.087, 3.087, 3.088, 3.087, 3.086, 3.081]}, "potential's_step_mV": {"r²SCAN+rVV10": -340.4, "rev-vdW-DF2": -374.2, "optB86b-vdW": -355.2, "LDA": -461.3, "HSE06-D3(BJ)": -320.7}, "methods_agree_on_its_sign": "yes", "polarisation_pC_per_m": {"r²SCAN+rVV10": -3.014, "rev-vdW-DF2": -3.313, "optB86b-vdW": -3.145, "LDA": -4.084, "HSE06-D3(BJ)": -2.84}, "rise_of_the_mean_potential_at_the_atoms_from_each_layer_to_the_next_mV": {"r²SCAN+rVV10": [-40.0, -48.4, -49.0, -49.1, -49.1, -49.1, -54.3], "rev-vdW-DF2": [-42.9, -53.4, -53.4, -53.2, -53.3, -53.6, -62.4], "rev-vdW-DF2 with spin–orbit coupling": [-42.5, -53.1, -53.0, -52.8, -52.9, -53.2, -61.7], "optB86b-vdW": [-41.0, -50.7, -50.8, -50.6, -50.7, -51.0, -58.5], "LDA": [-52.1, -65.8, -65.7, -65.5, -65.6, -65.7, -78.0], "HSE06": [-36.9, -45.6, -46.2, -46.2, -46.3, -46.2, -51.9]}, "electrons_moved_up_across_each_gap_1e12_per_cm2": {"r²SCAN+rVV10": [1.33, 1.44, 1.45, 1.45, 1.45, 1.44, 1.48]}, "gap_eV": {"r²SCAN+rVV10": 1.07, "rev-vdW-DF2": 0.857, "rev-vdW-DF2 with spin–orbit coupling": 0.676, "optB86b-vdW": 0.895, "LDA": 0.726, "HSE06": 1.474}, "valence_and_conduction_edges_against_the_vacuum_above_eV": {"r²SCAN+rVV10": [-5.143, -4.073], "rev-vdW-DF2": [-5.168, -4.311], "rev-vdW-DF2 with spin–orbit coupling": [-5.085, -4.409], "optB86b-vdW": [-5.129, -4.233], "LDA": [-5.163, -4.437], "HSE06": [-5.314, -3.84]}, "their_places": {"r²SCAN+rVV10": ["Γ, with 0%, 0%, 0%, 2%, 10%, 30%, 43% and 15% on the layers from the bottom", "0.56 of the way from Γ to K, with 23%, 37%, 26%, 10%, 3%, 1%, 0% and 0% on the layers from the bottom"], "rev-vdW-DF2 with spin–orbit coupling": ["K, with 0%, 0%, 0%, 0%, 0%, 0%, 1% and 99% on the layers from the bottom", "0.56 of the way from Γ to K, with 27%, 38%, 24%, 9%, 2%, 0%, 0% and 0% on the layers from the bottom"], "HSE06": ["Γ, with 0%, 0%, 0%, 2%, 11%, 31%, 41% and 14% on the layers from the bottom", "0.56 of the way from Γ to K, with 21%, 36%, 27%, 12%, 4%, 1%, 0% and 0% on the layers from the bottom"]}, "r²SCAN+rVV10_structure": {"cell_A": [[2.8606, -1.6516, 0.0], [2.8606, 1.6516, 0.0], [0.0, 0.0, 64.0]], "fractional_positions": {"Se": "0.0000 0.0000 0.1126; 0.0000 0.0000 0.1647; 0.3333 0.3333 0.2160; 0.3333 0.3333 0.2681; 0.6667 0.6667 0.3192; 0.6667 0.6667 0.3713; 0.0000 0.0000 0.4224; 0.0000 0.0000 0.4745; 0.3333 0.3333 0.5255; 0.3333 0.3333 0.5776; 0.6667 0.6667 0.6287; 0.6667 0.6667 0.6808; 0.0000 0.0000 0.7319; 0.0000 0.0000 0.7840; 0.3333 0.3333 0.8353; 0.3333 0.3333 0.8874", "W": "0.3333 0.3333 0.1386; 0.6667 0.6667 0.2420; 0.0000 0.0000 0.3452; 0.3333 0.3333 0.4484; 0.6667 0.6667 0.5516; 0.0000 0.0000 0.6548; 0.3333 0.3333 0.7580; 0.6667 0.6667 0.8614"}}, "run_times": ["r²SCAN+rVV10 relaxation in VASP, 3 runs (3 atoms): 64 to 150 s each on 8 vCPUs (AMD EPYC).", "r²SCAN+rVV10 relaxation in VASP (24 atoms): 2,240 s on 32 vCPUs (AMD EPYC).", "r²SCAN+rVV10 single point and bands in VASP (24 atoms): 864 s on 32 vCPUs (AMD EPYC).", "rev-vdW-DF2 relaxation in VASP, 2 runs (3 atoms): 74 to 96 s each on 8 vCPUs (AMD EPYC).", "rev-vdW-DF2 relaxation in VASP (24 atoms): 715 s on 32 vCPUs (Intel Xeon).", "rev-vdW-DF2 single point and bands in VASP (24 atoms): 271 s on 32 vCPUs (Intel Xeon).", "rev-vdW-DF2 single point and bands with spin–orbit coupling in VASP (24 atoms): 2,771 s on 32 vCPUs (AMD EPYC).", "optB86b-vdW relaxation in VASP, 2 runs (3 atoms): 81 to 83 s each on 8 vCPUs (AMD EPYC, Intel Xeon).", "optB86b-vdW relaxation in VASP (24 atoms): 1,228 s on 32 vCPUs (AMD EPYC).", "optB86b-vdW single point and bands in VASP (24 atoms): 548 s on 32 vCPUs (AMD EPYC).", "LDA relaxation in VASP, 2 runs (3 atoms): 29 to 50 s each on 8 vCPUs (AMD EPYC).", "LDA relaxation in VASP (24 atoms): 880 s on 32 vCPUs (AMD EPYC).", "LDA single point and bands in VASP (24 atoms): 337 s on 32 vCPUs (AMD EPYC).", "r²SCAN+rVV10 single points with spin in VASP (24 atoms): 1,391 s on 32 vCPUs (Intel Xeon).", "r²SCAN+rVV10 single points of the layers, together and alone, in VASP (24 atoms): 684 s on 32 vCPUs (AMD EPYC).", "HSE06-D3(BJ) single point in VASP (24 atoms): 3,473 s on 32 vCPUs (AMD EPYC)."]}